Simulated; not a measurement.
{"formula": "HfSiO4", "space_group": "I4_1/amd", "property": "point defect", "of": {"defect": "interstitial O"}, "method": {"name": "r²SCAN supercell at one k-point, searched from several starting structures in PBEsol, corrected for its size, and set against HSE06's band edges, with the energies of the states that are stable or nearly so from a larger supercell of 252 atoms", "program": "VASP 6.6.1, with our DFT code for the band edges and the permittivity, and pydefect 0.10.1 for the correction", "known_error": "This sort of defect wasn't checked systematically, but donors' levels deeper than 0.1 eV were 0.4 eV from measured ones on average, and anion vacancies' 0.6 eV; formation energies were 0.5 eV off for Schottky and Frenkel pairs, nearly all in halides, and a like calculation of neutral oxygen vacancies was 0.8 eV off; those tests had no larger supercell."}, "notes": ["The remaining notes are on the crystal's structure and ground state.", "The gap in r²SCAN is typically 20 to 30% too narrow, by our tests."], "caution": "Some of these results are doubtful; see the notes after them.", "values": {"host_band_gap_eV": 7.24, "stable_charges": [1, 0, -1, -2], "further_charges_may_be_stable": true, "transition_levels": [{"charges": "+1/0", "above_valence_band_eV": 0.94, "below_conduction_band_eV": 6.3}, {"charges": "0/-1", "above_valence_band_eV": 3.14, "below_conduction_band_eV": 4.11}, {"charges": "-1/-2", "above_valence_band_eV": 3.14, "below_conduction_band_eV": 4.1}], "formation_energy_with_fermi_level_at_valence_band_top_eV": {"+1": 2.88, "0": 3.82, "-1": 6.96, "-2": 10.1}, "formation_energy_with_fermi_level_in_mid_gap_eV": 2.86, "growth_for_these_energies": {"favours_the_defect": "most", "chemical_potentials_from_elements_at_0_K_eV": {"O": -1.1}, "in_equilibrium_with": ["O₂ gas at 1000 K and 1 bar"]}, "opposite_growth": {"chemical_potentials_from_elements_at_0_K_eV": {"O": -4.65}, "in_equilibrium_with": ["elemental Si", "solid HfO₂ from the Materials Project"], "adds_to_formation_energy_eV": 3.55}, "unpaired_electrons": {"+1": 1, "0": 0, "-1": 1, "-2": 0}, "capture_of_a_carrier": {"charge_before": -1, "captures": "electron", "zero_phonon_line_eV": 4.1, "relaxation_energy_eV": 2.37, "mean_phonon_energy_meV": 70, "huang_rhys_factor": null, "classical_barrier_to_nonradiative_capture_eV": 0.32, "emission_peak_if_radiative_eV": 1.73, "emission_width_at_300_K_eV": 1.03}}, "structure": {"origin_choice": 2, "cell": {"a": 6.582, "c": 5.971}, "sites": [["Hf", "4a", 0, 0.75, 0.125], ["Si", "4b", 0, 0.25, 0.375], ["O", "16h", 0, 0.0654, 0.1949]], "relaxed_in": "r²SCAN", "starting_structure": "a measured one from the Crystallography Open Database"}, "ground_state": {"method": "r²SCAN", "program": "our DFT code", "energy_above_hull_meV_per_atom": 0, "magnetic_order": "none"}, "notes_on_the_results": {"notes": ["Charges from +2 to −2 were calculated, in a supercell of 96 atoms whose images lie 11.1 Å apart. There, at one mean-value k-point, away from Γ, VASP relaxed 24 defect structures with PBEsol, and then, with r²SCAN, the best at each charge that the defect held. A relaxation stops, often at its first step in the second functional, once it is predicted to gain under 4 meV more in the first or 8 meV in the second, and that gain is counted. One that runs out of steps may have up to 50 meV left. The size correction (after Kumagai and Oba) uses a static permittivity of 11.6.", "Aligned by the mean electrostatic potential, HSE06's valence-band top lies 0.81 eV below r²SCAN's, and its conduction-band bottom 0.50 eV above r²SCAN's, whose gap is 5.94 eV with the supercell's settings. These values leave out spin–orbit coupling, which hardly changes the ground state's gap. Unless it is said below, a deep level stays put while those edges move, so its depth changes by that edge's shift.", "With r²SCAN, VASP also relaxed the states that are stable or nearly so in a larger supercell, of 252 atoms whose images lie 14.5 Å apart, and corrected them likewise. That changed their energies by −0.03 eV at +2, −0.04 eV at +1, −0.02 eV at 0, 0.00 eV at −1 and +0.05 eV at −2. The results include those changes, while the structures, the relaxation that follows a capture and any other state's energy are the first cell's. Counting from the valence-band top, the first cell alone gave (+2/+1) at 0.19 eV; (+1/0) at 0.92 eV; (0/−2) at 3.11 eV. Not all of that is settled.", "At a charge of −2, it has 2 Si at 1.76 to 1.80 Å and 1 Hf at 2.24 Å, and 2 O atoms have moved 0.6 to 0.7 Å away from it. At a charge of −1, with one unpaired electron and 87% of the atoms' spin on two O, it has 1 Si at 1.69 Å, 1 O at 1.94 Å and 1 Hf at 2.14 Å, and one O atom has moved 0.9 Å away from it. At a charge of 0, it has 1 O at 1.53 Å and 1 Si at 1.72 Å, and one O atom has moved 0.8 Å away from it. At a charge of +1, with one unpaired electron and 74% of the atoms' spin on two O, it has 1 O at 1.33 Å. At a charge of +2, it has 1 O at 1.35 Å.", "From its element at 0 K, whatever else that would form, it costs 1.10 eV less.", "At a charge of −1 the defect can capture an electron from the conduction-band bottom, which frees 4.10 eV. The atoms then move, by 6.8 amu^½ Å in mass-weighted distance, and give 2.37 eV to phonons, so the emission peaks at 1.73 eV. Of that relaxation, 0.43 eV is the correction for the cell's size, mostly for the ions' polarisation beyond it. The motion and its forces are only those within the cell. By the forces that set off that motion, the phonons' mean energy is 70 meV, and so the Huang–Rhys factor is 34. That makes the band 0.96 eV wide at half its height in the cold, and 1.03 eV at 300 K. The two states' parabolas cross 0.32 eV up, which is the classical barrier to capture without light. Any error in HSE06's gap passes into these energies. Stiff modes rule the phonons' mean energy, and far softer ones the atoms' motion, so that Huang–Rhys factor can't be trusted. The electron is taken from its band's edge, though by this method it first traps itself in this crystal, by 0.55 eV, which would lower the zero-phonon line by as much. In our tests in GaN, this method's emission peaks were 0.15 to 0.9 eV too low.", "At a charge of +2, but for the move of the valence-band top to HSE06's, holes are bound hardly more deeply than in the perfect crystal, if at all, and may lie on the host. So that charge isn't counted. Whether a charge more positive than +1 is stable isn't known, since that turns on an energy that this method can't give.", "These numbers aren't settled, and are only for information. With the Fermi level at the valence-band top, the formation energy came out at 2.70 eV at a charge of +2. Counted from the valence-band top, the runs put the level (+2/+1) at 0.18 eV.", "O₂ is taken as no richer than at 1000 K and 1 bar, and all else is at 0 K. With the Fermi level less than 2.19 eV below the conduction-band bottom its energy is below zero, so it would form until it had pushed the Fermi level back.", "The charge −1 is stable by only 0.01 eV, which is within this method's error, so it may not be stable at all. Each charge's spin was chosen in PBEsol, at a k-point that splits degenerate levels, so a higher one may be the true one. Only its likeliest places were calculated, so a lower one may have been missed. Only the nearest neighbours are listed, so longer bonds may be left out. HSE06 often makes so wide a gap too narrow, by a few tenths of an eV or, in the widest, by over 2 eV, so levels may lie further from one edge or both than is given, and one just inside the true gap may be missed. The edges' error also passes into the formation energies of charged states, and of those with a shallow or localised carrier."]}, "run_times": {"this_property": ["Our DFT code, r²SCAN single point (12 atoms, 4×4×4 k-mesh): 4 s on 4 vCPUs (AMD EPYC 9R45).", "Our DFT code, HSE06 single point with band energies (12 atoms, 45 k-points, bands at 6 k-points): 41 s on 16 vCPUs (AMD EPYC).", "Our DFT code, r²SCAN single point with band energies (12 atoms, 192 k-points, bands at 4 k-points): 10 s on 4 vCPUs (AMD EPYC).", "Our DFT code, r²SCAN DFPT Γ-point phonons, permittivity and Born charges with their ground state (12 atoms, 4×4×4 k-mesh, further k-points of its own for the field's response): 31 s on 4 vCPUs (AMD EPYC 9R45).", "pydefect, finite-size charge corrections, 27 runs: 1 to 4 s each on 4 vCPUs, summing to 70 s.", "Its runs, timed or not, include those on the perfect crystal, and any on an element, but not those behind its hull of competing phases."]}}